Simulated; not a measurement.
{"subject": "Diffusion of one W adatom on one layer of pseudomorphic Rh on Ru(0001)", "series": ["Adatoms on one layer of pseudomorphic Rh on Ru(0001), in which the adatom changes", "W adatoms on Ru(0001), with a pseudomorphic cap beneath them, in which the cap changes"], "substrate": "The cell has Rh₁₆Ru₄₈ and one adatom, in 10.79 × 10.79 Å at 60°, and is 21.9 Å high. It was cut from the hcp crystal (a = 2.697 Å in r²SCAN+rVV10, and r²SCAN+rVV10's c/a of 1.577), with close-packed rows along x, and its lowest 32 atoms are held. The added element's arrangement is a chosen model, begun on the sites that continue the metal's own stacking, and wasn't compared with others, such as mixed, clustered or misfitted ones. The clean slab was relaxed in each semilocal method, also from one random shake, which found nothing lower by over 0.02 eV. No other reconstruction was tried, whatever the real face does.", "method": {"r²SCAN+rVV10": "Plane-wave PAW in the DFT code, with a cutoff of 450 eV (the middle of a smooth one), 3 × 3 k-points centred on Γ, Gaussian smearing of 0.15 eV extrapolated to zero, and a dipole correction. Sites and saddles were run without spin, unless a test of each found a lower magnetic state. Each site and saddle is converged to 0.03 eV/Å on DFT's own forces, and each saddle's DFT curvature along its path is negative or nearly zero, unless a doubt says otherwise. Forces had an SCF tolerance of 1e-6 eV an atom, which is looser than the default. Each energy had the default, and the program's search for lower electronic states.", "PBEsol": "Converged in the same way at its own lattice constant (-0.2%), with a cutoff of 420 eV. Its points began at r²SCAN+rVV10's, and it had no search of its own for other sites or paths.", "RPBE": "Converged in the same way at its own lattice constant (+1.4%), with a cutoff of 420 eV. Its points began at r²SCAN+rVV10's, and it had no search of its own for other sites or paths.", "search": "The learned potential PET-MAD-S v1.6.0 and then PET-OMAD-S v1.0.0, corrected to this case's 13 r²SCAN+rVV10 points, proposed the structures. From 6 unlike places it found 2 sites and traced 2 paths between sites, and 4 exchanges with one surface atom, of which DFT followed the lowest if it came within about 0.6 eV of the hops. Every energy here is DFT's, but which sites a saddle joins, and the stability of each point in other directions, rest on that corrected potential. An exchange that DFT didn't follow can still end far below the adatom's lowest site.", "left_out": "The energies have no zero-point or thermal part, and no spin–orbit coupling. The cell is neutral, and the surface has no defects but those named."}, "known_errors": ["No measurement on a strained, capped, alloyed or partly covered metal was compared. Against 87 measured barriers on flat faces, mostly of metals, r²SCAN+rVV10's median error is 26% (0.08 eV), more often too high than too low, which misses our mark of 20%. Between cases that share an adatom or a substrate and differ by over 0.1 eV, it has the right order in 169 of 186 pairs, with a mean error of 47% of the mean difference. The measurements have errors too, and those of different laboratories sometimes differ severalfold. On the 67 that all three have, the median errors are 25% in r²SCAN+rVV10, 26% in PBEsol and 19% in RPBE.", "Against 26 measured adsorption energies of metal atoms, nearly all on metals, r²SCAN+rVV10's median error is 26% (0.53 eV; always guessing the measured median gives 15%), and it binds too strongly in 21. That misses our mark of 10%.", "A harder search from other starts, begun on another potential, was made for 24 random cases of this sort. It changed none of 31 barriers by over 0.03 eV, and 2 more had a value in only one of the searches. Rearranged structures are only met by chance, and it met one over 0.1 eV below the usual search's lowest in 1 of those cases. In one its lowest site was 1.6 eV (20%) higher.", "In 15 random cases on flat metals, two more layers with a finer k-mesh and more vacuum changed barriers by a mean of 0.01 eV (2% of their mean size) and at most 0.03 eV, and adsorption energies by a mean of 0.04 eV (1% or less of their mean size) and at most 0.14 eV. In 1 case the larger cell gave no barrier. In one more the two cells' lowest sites were unlike structures, 2.8 eV apart.", "In 11 random cases on flat metals, a wider cell changed barriers by a mean of 0.01 eV (3% of their mean size) and at most 0.07 eV, and adsorption energies by a mean of 0.04 eV (1% of their mean size) and at most 0.11 eV. In one more the two cells' lowest sites were unlike structures, 1.1 eV apart."], "meanings": "An adsorption energy is from the clean slab and the free atom, and is negative where the atom binds. A barrier for hopping is the highest saddle on the lowest route that was found from the adatom's lowest site to a copy of it, less that site's energy. A structure counts as rearranged, and not as a site, if an atom of the slab has left its place, or if the adatom lies over 2 Å below where it would touch the slab from above (by covalent radii).", "energies_eV": {"barrier for hopping, in the easiest direction": {"r²SCAN+rVV10": 0.58, "PBEsol": 0.57, "RPBE": 0.543}, "adsorption energy": {"r²SCAN+rVV10": -6.156, "PBEsol": -7.09, "RPBE": -5.682}}, "agreement_between_methods": ["The barrier for hopping spans 0.037 eV among these 3 methods, or 7% of their mean size.", "The adsorption energy spans 1.408 eV among these 3 methods, or 22% of their mean size.", "They agree on the sign of each energy that more than one of them gives."], "rates_per_second": {"about": "At 25, 100, 250 and 400 °C, for crossing one copy of that saddle from the site that its barrier counts from, by transition-state theory with no tunnelling or recrossing. Every method takes r²SCAN+rVV10's prefactors, which treat the adatom alone, on a held slab, as a quantum harmonic oscillator. The prefactors haven't been checked against measurements, and an error of 0.1 eV in a barrier changes a rate 49-fold at 25 °C and 5.6-fold at 400 °C.", "hopping, in the easiest direction": {"prefactor": "2.9e12, 2.9e12, 2.9e12, 2.9e12 (from vibrations of 3.5, 3.5 and 5.7 THz at the site, and 4.3 and 5.6 THz across the saddle)", "r²SCAN+rVV10": "4.6e2, 4.3e4, 7.5e6, 1.3e8", "PBEsol": "6.8e2, 5.9e4, 9.4e6, 1.6e8", "RPBE": "1.9e3, 1.4e5, 1.7e7, 2.5e8", "fastest_over_slowest": "4.2, 3.2, 2.3, 1.9"}}, "routes_in_r²SCAN+rVV10": {"barrier for hopping, in the easiest direction": "Routes of this height span the whole plane. On the corrected potential one of them has 2 moves, of 1.6 and 1.6 Å, and advances by (2.7, 0.0) Å."}, "sites_and_saddles_in_r²SCAN+rVV10": {"lowest site": {"place": "an hcp hollow (above an atom of the second layer)", "nearest_neighbours_A": "3 Rh at 2.28", "height_over_the_clean_slab's_outermost_atom_A": 1.67, "most_displaced_atom_of_the_slab": "Rh, by 0.15 Å", "adatom's_Bader_charge_e": 0.75, "adatom's_Hirshfeld_moment_muB": 0.0, "change_in_the_work_function_eV": -0.68, "atoms_around_the_adatom_A": "W 0.00 0.00 0.00; Rh 0.00 1.67 -1.56; Rh 1.45 -0.83 -1.56; Rh -1.45 -0.83 -1.56; Rh 2.72 1.57 -1.65; Rh -2.72 1.57 -1.65; Rh 0.00 -3.14 -1.65; Ru 0.00 0.00 -3.80"}, "saddle of the hop": {"energy_over_the_lowest_site_eV": 0.58, "place": "a bridge", "nearest_neighbours_A": "2 Rh at 2.23, 1 Rh at 2.60", "height_over_the_clean_slab's_outermost_atom_A": 1.65, "most_displaced_atom_of_the_slab": "Rh, by 0.21 Å", "adatom's_Bader_charge_e": 0.72, "adatom's_Hirshfeld_moment_muB": 0.0, "change_in_the_work_function_eV": -0.64, "adatom's_rough_share_of_the_motion_along_the_path": 0.83, "atoms_around_the_adatom_A": "W 0.00 0.00 0.00; Rh -1.54 0.08 -1.61; Rh 1.54 0.08 -1.61; Rh 0.00 -2.16 -1.45; Rh 0.00 2.37 -1.53; Ru 0.00 0.89 -3.78; Rh -2.75 -2.27 -1.63; Rh 2.75 -2.27 -1.63; Rh -2.73 2.46 -1.65; Rh 2.73 2.46 -1.65"}, "other site 1": {"energy_over_the_lowest_site_eV": 0.278, "place": "an fcc hollow (above no atom of the second layer)", "nearest_neighbours_A": "3 Rh at 2.28", "height_over_the_clean_slab's_outermost_atom_A": 1.71, "most_displaced_atom_of_the_slab": "Rh, by 0.18 Å", "adatom's_Bader_charge_e": 0.76, "adatom's_Hirshfeld_moment_muB": 0.0, "change_in_the_work_function_eV": -0.65, "atoms_around_the_adatom_A": "W 0.00 0.00 0.00; Rh 0.00 -1.66 -1.56; Rh -1.44 0.83 -1.56; Rh 1.44 0.83 -1.56; Rh 2.74 -1.58 -1.68; Rh 0.00 3.16 -1.68; Rh -2.74 -1.58 -1.68; Ru 1.34 -0.78 -3.84; Ru 0.00 1.55 -3.84; Ru -1.34 -0.78 -3.84"}}, "clean_surface": {"work_function_eV": {"r²SCAN+rVV10": 5.1, "PBEsol": 5.18, "RPBE": 4.85}, "top_layer's_d_band_centre_from_the_Fermi_level_eV": {"r²SCAN+rVV10": {"Rh": -1.98}}}, "free_atom": {"moment_muB": {"r²SCAN+rVV10": 6.0, "PBEsol": 6.0, "RPBE": 6.0}, "note": "Each is that method's lowest state, while the real atom has 4 unpaired electrons (by ASE's table)."}, "run_times": ["r²SCAN+rVV10 relaxation of a bulk metal in the DFT code (2 atoms): 12 s on 8 vCPUs (AMD EPYC).", "r²SCAN+rVV10 relaxation of a clean slab (64 atoms): 350 s on 16 vCPUs (AMD EPYC).", "search for sites and paths on the learned potential PET-MAD-S v1.6.0 (65 atoms): 96 s on 8 vCPUs (Intel Xeon).", "r²SCAN+rVV10 single points that steer the search in the DFT code, 2 runs (65 atoms): 293 to 334 s each on 16 vCPUs (AMD EPYC, Intel Xeon 6975P-C).", "search for sites and paths on the learned potential PET-OMAD-S v1.0.0, corrected to the DFT points so far, 2 runs (65 atoms): 94 to 106 s each on 8 vCPUs (AMD EPYC, Intel Xeon).", "r²SCAN+rVV10 points that settle a minimum, and its search for lower states, in the DFT code, 2 runs (65 atoms): 736 to 1,092 s each on 16 vCPUs (AMD EPYC, Intel Xeon).", "r²SCAN+rVV10 points that settle a saddle, and its search for lower states, in the DFT code (65 atoms): 789 s on 16 vCPUs (Intel Xeon).", "r²SCAN+rVV10 single point of a clean slab, with the search for lower states, in the DFT code (64 atoms): 343 s on 16 vCPUs (AMD EPYC).", "r²SCAN+rVV10 states of a free atom in the DFT code (1 atoms): 31 s on 8 vCPUs (AMD EPYC).", "r²SCAN+rVV10 single points for the adatom's vibrations in the DFT code, 2 runs (65 atoms): 165 to 288 s each on 16 vCPUs (AMD EPYC, Intel Xeon).", "PBEsol relaxation of a bulk metal in the DFT code (2 atoms): 8 s on 8 vCPUs (AMD EPYC).", "PBEsol relaxation of a clean slab, 2 runs (64 atoms): 11 to 183 s each on 16 vCPUs (AMD EPYC).", "PBEsol single point of a clean slab, with the search for lower states, in the DFT code (64 atoms): 203 s on 16 vCPUs (AMD EPYC).", "PBEsol states of a free atom in the DFT code (1 atoms): 13 s on 8 vCPUs (AMD EPYC).", "PBEsol points that settle a minimum, and its search for lower states, in the DFT code, 2 runs (65 atoms): 205 to 426 s each on 16 vCPUs (AMD EPYC, AMD EPYC 9755).", "PBEsol points that settle a saddle, and its search for lower states, in the DFT code (65 atoms): 566 s on 16 vCPUs (Intel Xeon).", "RPBE relaxation of a bulk metal in the DFT code (2 atoms): 8 s on 8 vCPUs (AMD EPYC).", "RPBE relaxation of a clean slab, 2 runs (64 atoms): 17 to 183 s each on 16 vCPUs (AMD EPYC).", "RPBE single point of a clean slab, with the search for lower states, in the DFT code (64 atoms): 189 s on 16 vCPUs (AMD EPYC).", "RPBE states of a free atom in the DFT code (1 atoms): 13 s on 8 vCPUs (AMD EPYC).", "RPBE points that settle a minimum, and its search for lower states, in the DFT code, 2 runs (65 atoms): 271 to 282 s each on 16 vCPUs (AMD EPYC, Intel Xeon 6975P-C).", "RPBE points that settle a saddle, and its search for lower states, in the DFT code (65 atoms): 522 s on 16 vCPUs (Intel Xeon Platinum 8488C)."]}